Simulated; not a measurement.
{"formula": "Zr5Al", "space_group": "Cmmm", "property": "optical response and colour of a metal", "method": {"name": "r²SCAN", "program": "dft", "known_error": "In our tests on 21 metals, its reflectance near 633 nm missed the measured one by 4 percentage points in the median, but by 19 to 28 in copper, TiN and AuAl₂, and in an earlier test by 38 in VN."}, "notes": ["The spectrum is that of independent particles, without local fields or spin–orbit coupling. The free electrons' damping isn't calculated, but taken as 0.1 eV. The transitions between bands are smeared by 0.1 eV, and their lifetimes, which would smooth peaks and dips, are left out.", "A reflectance is a flat surface's at normal incidence, and the colour is that of its mirror reflection in daylight. They and ε are means over polarisations. The film is free-standing and has that mean ε, and the sunlight is AM1.5G. The sphere is far smaller than the wavelength, and a value for a range is a mean over photon energy.", "The lowest plasmon is taken as the first energy at which ε₁ rises through zero with an ε₂ under 2, or under 5 if that zero is sharp. The strongest peak of energy loss can lie far higher. Over 8 eV ε₁ often grazes zero, so the plasmon can be many eV wide, and another zero could have counted. Its energy hasn't been tested against measurement."], "structure": {"cell": {"a": 4.429, "b": 13.423, "c": 4.409}, "sites": [["Zr", "2a", 0, 0, 0], ["Zr", "4i", 0, 0.3374, 0], ["Zr", "4j", 0, 0.1615, 0.5], ["Al", "2c", 0.5, 0, 0.5]], "relaxed_in": "r²SCAN", "starting_structure": "a calculated one from the Alexandria database"}, "values": {"unscreened_plasma_energy_of_free_electrons_eV": 3.04, "least_unscreened_plasma_energy_over_polarisations_eV": 2.96, "polarisation_of_plasmon_and_onset": "none, as they are those of the mean ε", "lowest_plasmon_eV": 16.44, "interband_onset_eV": null, "reflectance_percent": {"450 nm": 55, "550 nm": 57, "633 nm": 60, "650 nm": 61}, "permittivity_at_633_nm": {"ε1": -5.2, "ε2": 23}, "interband_ε2": {"0.5 eV": 79, "0.75 eV": 61, "1 eV": 54, "1.25 eV": 43, "1.5 eV": 34, "2 eV": 22, "3 eV": 16, "5 eV": 7.0}, "plasmonic_quality_−ε1/ε2_at_633_nm": 0.23, "colour_CIELAB": {"L*": 81, "a*": 2, "b*": 2, "C*": 3}, "sunlight_absorbed_by_an_opaque_piece_percent": 37, "daylight_through_a_10_nm_film_percent": 21, "width_of_hyperbolic_range_eV": 0.0, "absorption_of_a_small_sphere_in_water_um2_per_um3": {"400 to 700 nm": 14, "700 to 1350 nm": 3.8}, "mean_interband_ε2_from_800_to_2500_nm": 53}, "ground_state": {"method": "r²SCAN", "program": "dft", "energy_above_hull_meV_per_atom": 37, "magnetic_order": "none"}, "notes_on_the_results": {"notes": ["The free electrons' plasma energy is 3.04 eV (3.1 along a, 3.0 along b and 3.0 along c). The mean ε₁ first rises through zero at 0.82 eV, but with an ε₂ of 59 that is too damped to count as a plasmon. The lowest zero that is sharp, or has little loss, is the plasmon at 16.44 eV.", "The mean ε₂ of the transitions between bands is already over 1 at 0.3 eV, the lowest energy that is looked at, so no onset is given. A clear window, in which it stays under 1 just above the plasmon, is looked for only where the plasmon lies under 5 eV.", "At 633 nm, depending on the polarisation, it reflects 61% along a, 58% along b and 62% along c, a contrast of 4 points.", "The absorption of a small sphere of it in water has no strong, clear peak between 0.5 and 5 eV, but rises to 75 μm² per μm³ by 5 eV. The sphere's plasmon needs ε₁ near −3.5 and a small ε₂.", "From 0.40 eV to 1.18 eV, ε₁ is negative for one polarisation and positive for another. But to count as hyperbolic it has to be larger in size than ε₂ in both, and no such range is 0.05 eV wide. Within that stretch it comes nearest at 0.53 eV, where ε is −11 + 79i along a, 13 + 82i along b and −22 + 87i along c."]}, "run_times": {"this_property": ["r²SCAN single point with independent-particle optics (6 atoms, 480 k-points, 63 empty bands, k·p interpolation between the k-points): 8.6 min on 4 vCPUs (AMD EPYC)."]}}